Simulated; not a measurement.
{"formula": "C11H11F3N2O4S", "space_group": "P-1", "property": "Bader charges", "method": {"name": "r²SCAN+rVV10, with Bader's analysis of the density", "program": "our DFT code", "known_error": "In our tests on over 100 crystals, our DFT code's and VASP's mean charges of an element differed by 0.01 e in the median, and by about 0.3 e at most, in perchlorates, where our DFT code's match a calculation with all the electrons."}, "notes": ["Sites are numbered by element in the order of the structure's list, and are given only where an element's atoms differ by 0.05 e or more.", "A Bader charge is not an oxidation state: in a salt it's usually smaller, and in an alloy it also counts how the atoms share the space.", "Our own script averages the atoms' charges, and gives any maximum of the density on a bond between two like atoms of a non-metal or metalloid to those atoms.", "The remaining notes are on the crystal's structure and ground state.", "In a crystal of molecules, the gap in r²SCAN+rVV10 was typically 35 to 45% narrower than by G₀W₀ in our tests."], "caution": "The crystal's structure or ground state is in some doubt; see the notes after the results.", "values": {"mean_charges_e": {"C": 0.34, "H": 0.17, "O": -1.34, "N": -0.84, "S": 3.49, "F": -0.67}, "charges_of_unlike_sites_e": {"C1": -0.01, "C2": 0.55, "C3": -0.02, "C4": 0.46, "C5": -0.03, "C6": -0.02, "C7": 0.01, "C8": 0.45, "C9": 1.81, "C10": 0.03, "C11": 0.47, "H1": 0.15, "H2": 0.07, "H3": 0.08, "H4": 0.56, "H5": 0.04, "H6": 0.08, "H7": 0.13, "H8": 0.04, "H9": 0.07, "H10": 0.56, "H11": 0.08, "O1": -1.4, "O2": -1.16, "O3": -1.4, "O4": -1.39}, "mean_basin_volumes_Å3": {"C": 9.5, "H": 5.4, "O": 17.1, "N": 12.2, "S": 4.9, "F": 15.1}}, "structure": {"cell": {"a": 5.932, "b": 10.158, "c": 11.248, "alpha": 75.42, "beta": 86.46, "gamma": 91.06}, "sites": [["C", "2i", -0.0022, 0.1555, 0.311], ["C", "2i", 0.0697, 0.9824, 0.6531], ["C", "2i", 0.0653, 0.9213, 0.3105], ["C", "2i", 0.1425, 0.8471, 0.994], ["C", "2i", 0.1959, 0.1971, 0.2396], ["C", "2i", 0.2644, 0.9642, 0.2389], ["C", "2i", 0.3085, 0.9367, 0.9255], ["C", "2i", 0.3523, 0.1495, 0.5561], ["C", "2i", 0.3547, 0.4755, 0.6642], ["C", "2i", 0.3334, 0.1017, 0.2024], ["C", "2i", 0.4587, 0.8582, 0.8738], ["H", "2i", -0.0043, 0.8611, 0.0501], ["H", "2i", 0.0164, 0.8143, 0.3367], ["H", "2i", 0.11, 0.7713, 0.661], ["H", "2i", 0.1043, 0.6323, 0.026], ["H", "2i", 0.2416, 0.2168, 0.496], ["H", "2i", 0.2417, 0.3049, 0.2124], ["H", "2i", 0.3232, 0.0449, 0.9149], ["H", "2i", 0.3686, 0.1831, 0.6401], ["H", "2i", 0.3674, 0.8888, 0.2109], ["H", "2i", 0.443, 0.64, 0.896], ["H", "2i", 0.517, 0.1489, 0.5086], ["O", "2i", 0.119, 0.4752, 0.8689], ["O", "2i", 0.2676, 0.012, 0.5853], ["O", "2i", 0.3372, 0.2739, 0.8606], ["O", "2i", 0.5297, 0.4882, 0.8655], ["N", "2i", 0.1885, 0.7223, 0.9834], ["N", "2i", 0.3778, 0.7286, 0.9106], ["S", "2i", 0.3312, 0.4207, 0.8337], ["F", "2i", 0.1753, 0.4325, 0.6163], ["F", "2i", 0.3713, 0.6115, 0.626], ["F", "2i", 0.4595, 0.5747, 0.379]], "relaxed_in": "r²SCAN+rVV10", "starting_structure": "a measured one from the Crystallography Open Database"}, "ground_state": {"method": "r²SCAN+rVV10", "program": "our DFT code", "energy_above_hull_meV_per_atom": 292, "magnetic_order": "none"}, "notes_on_the_results": {"notes": ["The basins leave out 6% of the cell, where the density is under 0.001 electrons per bohr³.", "The remaining notes are on the crystal's structure and ground state.", "Its volume ends 10% smaller and its cell's a ends 6% shorter than in the measured structure from which it began. The calculation leaves out thermal and zero-point expansion."]}, "run_times": {"this_property": ["Our DFT code, r²SCAN+rVV10 single point with Bader charges (64 atoms, 72 k-points): 66 s on 16 vCPUs (AMD EPYC)."]}}